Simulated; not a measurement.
{"property": "XPS core-level shifts at a defect", "host": "rock-salt MgO", "formula": "MgO", "space_group": "Fm-3m", "defect": "Ti on a site of Mg next to a vacancy of Mg", "symbol": "Ti_Mg–v_Mg(0)", "charge": 0, "series": ["Core-level shifts of Ti in rock-salt MgO", "Core-level shifts of the host's atoms around a guest on a site of Mg next to a vacancy of Mg in rock-salt MgO"], "method": "Every value is calculated by DFT, and not measured, in the plane-wave PAW program VASP 6.6.1. The cell has 160 sites, on a lattice from r²SCAN in our DFT code, with one mean-value k-point, a cutoff of 410 eV and the PAW files Mg_GW, O and Ti_sv. The start is the lowest state of this charge in an earlier search of many sites, shapes and spins, in r²SCAN and HSE06. Its relaxation is in the meta-GGA r²SCAN, as a closed shell. That state's bonds, charges and core levels are used to choose at most three atoms, within 5.5 Å of the defect. On that structure, r²SCAN, the screened hybrid HSE06 and the GGA PBEsol give each one's binding energy as the difference of two total energies (ΔSCF), without and with a whole core hole. Its electron leaves the cell, the valence electrons relax, and the atoms and the other core electrons are held. The hole has no spin, and there is no spin–orbit coupling. Such an energy holds a constant of the PAW file, so only its shift is given, from a reference in the same supercell. Our own code aligns each cell with the perfect one by its far atoms' core levels, and takes out the potential of a charged defect's images, as Kumagai and Oba's point charges (Phys. Rev. B 89, 195205) in the crystal's calculated static permittivity. Bader charges are from critic2, with the smooth valence density summed in the whole density's basins, so they can differ from all-electron ones. The warm-ups start from neutral atoms' density, which in a charged cell draws a harmless warning from VASP's mixer (BRMIX).", "definitions": "A positive shift is to a higher binding energy. It's that between two peaks of one sample, with one Fermi level, in the limit of few defects. A defect that moves the Fermi level also moves all the peaks together, which isn't counted. A charged defect's own potential is counted, with no screening by free carriers or by a nearby defect of the other sign. The initial-state part is from the Kohn–Sham core level in the ground state, and the screening part is the rest, which is negative where the electrons screen the hole better than at the reference. The final state is the one that an SCF with a closed shell reached, and there are no satellites, widths or intensities. Few atoms lie beside a dilute defect, so a shift doesn't show that its peak could be seen. A small v is a vacancy.", "lab_check": "This method missed its lab check, whose mark was a mean miss of 25%. On 36 shifts of a host's atom with one or two known bonds changed, r²SCAN's mean miss was 0.63 eV, or 56% of the measured shifts' mean size (59% in HSE06 and 52% in PBEsol). Of the 34 that were measured at 0.3 eV or more, it gave 33 the right sign and 1 almost no shift, but it gave the smaller shift of Si–H in silicon the wrong sign. All are lines of O, C, Si, Ge or As, so no metal's line was checked, and none was measured at a lone defect in a bulk crystal. They are of the same bond at a surface, at an interface or in a film, where its strain, screening and charge differ. Our shift was too large in 13 of the 14 where our defect was charged (mostly O–H), and too small in 15 of the 22 where it was neutral. On 6 shifts between two forms of a guest, mostly in heavily doped or implanted samples, r²SCAN's mean miss was 2.55 eV (89%), with every sign right. Most of that miss is from two shifts in SiO₂ between forms of opposite charge, which it made about 2.5 times too large.", "known_error": "In our tests in r²SCAN, a cell about twice as large moved 35 shifts at 16 charged defects by a mean 0.02 eV (1.5% of their mean size) and at most 0.08, and 12 shifts at 6 neutral ones by a mean 0.04 eV (6%) and at most 0.15, at a deep defect in silicon. A cutoff of 600 eV with harder PAW files for the light elements moved 20 shifts by a mean 0.01 eV (0.7%). Like atoms' core levels in the perfect cells differ by up to 0.04 eV, and mostly by under 0.01, so a shift of under 0.1 eV means little. Searching 61 defects again, with three times the random moves, found a lower state at 7 of their 183 stable charges (4%).", "lines": [{"line": "Ti 2p", "atom": "Ti1", "which": "the defect's own Ti", "neighbours_in_r²SCAN": "6 O at 1.89 to 2.12 Å", "Bader_charge_in_r²SCAN_e": 2.25, "against": "the line of Ti_Mg(+2) in the same crystal", "note": "With the hole the lowest empty level lies only 0.19 eV in r²SCAN and 0.17 eV in PBEsol above the highest filled one, at this k-point. So some charge may have fallen towards that hole, or another final state may lie close by, and this shift is less sure.", "shift_eV": {"r²SCAN": -0.96, "HSE06": -1.01, "PBEsol": -0.93}, "agreement_between_methods": "The three methods agree on the sign. They span 0.08 eV, or 8% of their mean size.", "parts_in_r²SCAN_eV": {"initial_state": -1.04, "screening": 0.08}, "alignment_and_images_included_in_r²SCAN_eV": -0.79, "reference_sites_in_r²SCAN": [{"neighbours": "6 O at 1.99 Å", "Bader_charge_e": 2.27}]}, {"line": "O 1s", "atom": "O2", "which": "the O whose bonds the defect changes most, or one of several such, which is on or near a site of its own, 1.9 Å from the nearest part of the defect", "neighbours_in_r²SCAN": "1 Ti at 1.89 Å and 4 Mg at 2.05 to 2.25 Å", "Bader_charge_in_r²SCAN_e": -1.42, "against": "the line of O in the perfect crystal", "shift_eV": {"r²SCAN": 0.32, "HSE06": 0.39, "PBEsol": 0.29}, "agreement_between_methods": "The three methods agree on the sign. They span 0.10 eV, or 30% of their mean size.", "parts_in_r²SCAN_eV": {"initial_state": 0.89, "screening": -0.57}, "alignment_and_images_included_in_r²SCAN_eV": -0.01, "reference_sites_in_r²SCAN": [{"neighbours": "6 Mg at 2.10 Å", "Bader_charge_e": -1.67}]}, {"line": "O 1s", "atom": "O4", "which": "of the O at and around the defect, the one with the largest initial-state shift, which is on or near a site of its own, 2.0 Å from the nearest part of the defect", "neighbours_in_r²SCAN": "1 Ti at 2.00 Å and 5 Mg at 2.14 to 2.25 Å", "Bader_charge_in_r²SCAN_e": -1.54, "against": "the line of O in the perfect crystal", "shift_eV": {"r²SCAN": 0.67, "HSE06": 0.73, "PBEsol": 0.62}, "agreement_between_methods": "The three methods agree on the sign. They span 0.11 eV, or 16% of their mean size.", "parts_in_r²SCAN_eV": {"initial_state": 1.09, "screening": -0.42}, "alignment_and_images_included_in_r²SCAN_eV": -0.01, "reference_sites_in_r²SCAN": [{"neighbours": "6 Mg at 2.10 Å", "Bader_charge_e": -1.67}]}], "structure_in_r²SCAN": {"shape": "One Ti lies on a 6-fold site of Mg, with 6 O at 1.89 to 2.12 Å. A 6-fold site of Mg is empty, 2.85 Å from the Ti.", "largest_force_eV_per_Å": 0.03, "triplet_above_the_closed_shell_at_this_structure_and_k_point_eV": 4.05, "nearest_and_most_shifted_atoms": {"columns": "atom, x, y and z (Å from the defect's middle), Bader charge (e), and initial-state shift (eV; Mg 2p, O 1s and Ti 2p) from its own site in the perfect crystal, or for one of the defect's own atoms from its reference", "rows": ["Ti1 0.000 -1.007 1.007 +2.25 -1.04", "O2 0.000 -1.203 -0.868 -1.42 +0.89", "O3 -0.001 0.869 1.203 -1.42 +0.89", "O4 -1.998 -1.092 1.092 -1.54 +1.09", "O5 1.998 -1.092 1.092 -1.54 +1.09", "O6 -0.001 -1.111 3.121 -1.58 +0.70", "O7 0.000 -3.122 1.112 -1.58 +0.70", "O8 0.001 3.241 -0.996 -1.64 -0.89", "O9 0.001 0.996 -3.241 -1.64 -0.89", "O10 2.244 0.993 -0.991 -1.64 -0.81", "O11 -2.244 0.994 -0.992 -1.64 -0.81", "Mg12 0.002 3.040 -3.039 +1.67 -0.26", "Mg13 -2.035 1.013 -3.044 +1.67 -0.24", "Mg14 2.038 1.013 -3.044 +1.67 -0.25", "Mg15 -2.035 3.046 -1.012 +1.67 -0.25", "Mg16 2.038 3.046 -1.011 +1.67 -0.25"]}, "references": {"Ti_Mg(+2)": "One Ti lies on a 6-fold site of Mg, with 6 O at 1.99 Å."}, "primitive_cell_Å": ["2.1019 -2.1019 0.0000", "-2.1019 0.0000 -2.1019", "2.1019 2.1019 0.0000"], "supercell_matrix": [[1, 4, 5], [-1, -2, 3], [3, -2, -1]], "nearest_image_Å": 12.6}, "run_times": ["r²SCAN relaxation in VASP, with core levels and a triplet's single point, 2 runs (159 to 160 atoms): 420 to 538 s each on 16 vCPUs (AMD EPYC).", "r²SCAN relaxation of the perfect cell in VASP, with core levels and Bader charges (160 atoms): 262 s on 16 vCPUs (AMD EPYC).", "r²SCAN single point in VASP, and its Bader charges in critic2, 3 runs (159 to 160 atoms): 169 to 300 s each on 16 vCPUs (AMD EPYC, Intel Xeon).", "r²SCAN single points without a core hole and with each, in VASP, from a semilocal warm-up, 3 runs (159 to 160 atoms): 268 to 715 s each on 16 vCPUs (AMD EPYC).", "HSE06 single point without a core hole, in VASP, from a semilocal warm-up, 3 runs (159 to 160 atoms): 462 to 745 s each on 16 vCPUs (AMD EPYC).", "HSE06 single point with a core hole, in VASP, from a semilocal warm-up, 5 runs (159 to 160 atoms): 511 to 5,851 s each on 16 vCPUs (AMD EPYC, Intel Xeon).", "PBEsol single points without a core hole and with each, in VASP, from a semilocal warm-up, 3 runs (159 to 160 atoms): 115 to 588 s each on 16 vCPUs (AMD EPYC, Intel Xeon).", "PBEsol single point without a core hole, in VASP, from a semilocal warm-up (160 atoms): 59 s on 16 vCPUs (AMD EPYC)."]}